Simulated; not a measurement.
{"formula": "CaTi(BO3)2", "space_group": "R-3", "property": "lattice thermal conductivity", "of": {"temperature_K": 600}, "method": {"name": "the phonons' Boltzmann equation with three-phonon, four-phonon and isotope scattering, and wave-like tunnelling between branches, on forces from r²SCAN", "program": "The DFT code, phono3py 4.13 and FourPhonon 1.3, with our own scripts for the force constants", "known_error": "In our test of r²SCAN near 300 K on 44 crystals that are bonded in three dimensions, it lay typically 13% above single crystals' measured values and 50% above polycrystals', and one in ten was off by a factor of 2."}, "notes": ["The crystal is taken as perfectly ordered, and any mixing of its elements on one kind of site, as in a solid solution, would usually lower the conductivity, and greatly if their masses differ widely.", "The conductivity is a mean over directions, for the perfect lattice as it is at 0 K, whether or not that survives to this temperature.", "The force constants were fitted to the forces in 142 randomly displaced supercells, with Born charges found by perturbation theory with r²SCAN.", "The strongest bonds set the cubic forces' share, which says little of a loosely held atom.", "The carriers' medians are weighted by the heat that each mode carries, and that of the free path needn't be the product of the other two. These medians follow whichever modes still carry the heat, so more scattering can raise them.", "Branches are counted from the lowest at each wavevector.", "The phonons' mesh has 1,089 wavevectors, and a listed mode's share of the heat is that of all its equivalent wavevectors together. The modes nearest Γ also stand for the longer waves that the mesh misses, so their shares, and those of the lowest frequencies, depend on the mesh.", "Tunnelling between branches is in the conductivity, and is left out of the shares of the heat and of the medians.", "Wavevectors q are in the reciprocal axes of the conventional cell.", "The remaining notes are on the crystal's structure and ground state.", "In a wide-gap oxide of Ti, V, Nb, Ta, Mo or W, the gap in r²SCAN is typically 0 to 15% below the measured edge of absorption, by our tests."], "values": {"conductivity_W_per_m_K": 4.6, "conductivity_by_axis_W_per_m_K": {"a": 5.3, "b": 5.3, "c": 3.1}, "isotopically_pure_conductivity_W_per_m_K": 4.7, "conductivity_in_100_nm_grains_W_per_m_K": 3.9, "conductivity_by_axis_within_one_100_nm_grain_W_per_m_K": {"a": 4.6, "b": 4.6, "c": 2.5}, "frequency_below_which_heat_is_carried_in_100_nm_grains_cm-1": {"50%": 117, "90%": 314}, "percent_of_heat_by_the_lowest_three_branches_in_100_nm_grains": 68, "lattice_thermal_diffusivity_mm2_per_s": 1.4, "isochoric_heat_capacity_MJ_per_m3_K": 3.36, "heat_carriers": {"median_free_path_nm": 9.3, "median_speed_km_per_s": 3.9, "median_lifetime_ps": 2.0, "percent_of_heat_capacity_that_carries_half_the_heat": 1.3}, "frequency_below_which_heat_is_carried_cm-1": {"50%": 104, "90%": 280}, "percent_of_heat_by_frequency_cm-1": {"0 to 50": 18, "50 to 100": 29, "100 to 150": 24, "150 to 200": 10, "200 to 250": 7, "250 to 300": 3, "300 to 350": 1, "350 to 400": 2, "400 to 450": 2, "over 450": 5}, "percent_of_heat_by_branch": {"1": 23, "2": 28, "3": 22, "4": 5, "5": 3, "6": 4, "7 to 30": 15}, "modes_that_carry_the_most_heat": [{"branch": 3, "at": "q = (1/11, 0, 0)", "equivalent_wavevectors": 6, "frequency_cm-1": 70, "speed_km_per_s": 9.4, "lifetime_ps": 5.6, "percent_of_heat": 4.8}, {"branch": 2, "at": "q = (1/11, 0, 0)", "equivalent_wavevectors": 6, "frequency_cm-1": 42, "speed_km_per_s": 5.8, "lifetime_ps": 13, "percent_of_heat": 4.3}, {"branch": 3, "at": "q = (0, 0, 1/3)", "equivalent_wavevectors": 2, "frequency_cm-1": 46, "speed_km_per_s": 6.4, "lifetime_ps": 21, "percent_of_heat": 3.0}, {"branch": 2, "at": "q = (1/11, 0, 1/3)", "equivalent_wavevectors": 6, "frequency_cm-1": 42, "speed_km_per_s": 4.2, "lifetime_ps": 18, "percent_of_heat": 2.7}, {"branch": 1, "at": "q = (1/11, 0, 1/3)", "equivalent_wavevectors": 6, "frequency_cm-1": 41, "speed_km_per_s": 4.6, "lifetime_ps": 14, "percent_of_heat": 2.6}, {"branch": 1, "at": "q = (0, 1/11, 1/3)", "equivalent_wavevectors": 6, "frequency_cm-1": 45, "speed_km_per_s": 4.4, "lifetime_ps": 14, "percent_of_heat": 2.3}, {"branch": 3, "at": "q = (0, 1/11, 1/3)", "equivalent_wavevectors": 6, "frequency_cm-1": 76, "speed_km_per_s": 8.1, "lifetime_ps": 3.8, "percent_of_heat": 2.1}, {"branch": 3, "at": "q = (1/11, 0, 1/3)", "equivalent_wavevectors": 6, "frequency_cm-1": 84, "speed_km_per_s": 8.3, "lifetime_ps": 2.7, "percent_of_heat": 1.6}], "heat_capacity_weighted_anharmonic_linewidth_percent_of_frequency": 3.2, "cubic_forces_at_classical_thermal_displacements_percent_of_harmonic": 19, "four_phonon_percent_of_heat_carrying_phonons_scattering": 10, "tunnelling_percent_of_conductivity": 14}, "structure": {"cell": {"a": 4.816, "c": 15.602}, "sites": [["Ca", "3a", 0, 0, 0], ["Ti", "3b", 0, 0, 0.5], ["B", "6c", 0, 0, 0.2385], ["O", "18f", 0.0273, 0.4082, 0.9071]], "relaxed_in": "r²SCAN", "starting_structure": "a calculated one, made by putting other elements into a structure from the Materials Project or the Crystallography Open Database and relaxing it with the learned potential PET-OMat"}, "ground_state": {"method": "r²SCAN", "program": "dft", "energy_above_hull_meV_per_atom": 7, "magnetic_order": "none"}, "notes_on_the_results": {"notes": ["The conductivity would be 11% higher without four-phonon scattering, and unchanged in the relaxation-time approximation.", "Our own correction for the longest sound waves, which phono3py's mesh samples poorly, gives 10% of the conductivity.", "The grains' walls are taken to scatter every phonon. The conductivity in grains includes 0.62 W/(m K) of tunnelling, which was calculated again with the walls' scattering added to the modes' widths. The values by axis within one grain include tunnelling.", "Tunnelling isn't calculated again for the mean values without four-phonon scattering and with one isotope of each element, but is held at 0.62 W/(m K).", "By the fitted force constants, the lowest optical mode at Γ is 178 cm⁻¹, with 60% of its kinetic energy on Ca and 31% on O; and the lowest mode of the waves that double the cell, at q = (0, 1/2, 1), is 91 cm⁻¹, moving the atoms mostly perpendicular to c, with 43% of its kinetic energy on Ca, 33% on O and 19% on Ti. A mode can be low because its atoms are heavy, so these shares needn't show which atom is held most loosely.", "A separate calculation of its harmonic spectrum, by frozen waves, found no imaginary mode at its own wavevectors."]}, "run_times": {"this_property": ["Drawing of randomly displaced supercells: 2 s on 4 vCPUs (Intel Xeon).", "r²SCAN single point, 132 runs: from 7 s (30 atoms, 9 k-points) to 21 s (50 atoms, 9 k-points) on 4 vCPUs (AMD EPYC), summing to 32 min.", "r²SCAN single point, 14 runs (50 atoms, 12 k-points): 7 to 11 s each on 16 vCPUs (AMD EPYC), summing to 2.2 min.", "r²SCAN DFPT permittivity and Born charges with their ground state (10 atoms, 98 k-points, further k-points of its own for the field's response): 6 s on 16 vCPUs (AMD EPYC).", "phono3py and FourPhonon, phonon Boltzmann transport with three-phonon scattering and randomly sampled four-phonon processes, after a fit of force constants to given forces (10 atoms, 1,089 three-phonon q-points): 4.8 min on 16 vCPUs (AMD EPYC).", "Together these used 4.0 vCPU-hours."]}}